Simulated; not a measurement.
{"series": "HfO2 with n Mg on cation sites and n Mo on cation sites, in a cell of 32 formula units, stress-free", "what_changes": "the number n", "about": "These values are gathered from the members' own records, and the series may have further members that aren't given here. A pair of members is compared in the methods that have both. The methods disagree on it if two put it in opposite orders, each by more than any stated margin, and it's otherwise too close to tell if one is within that margin. Signs are counted likewise. A percentage is null where the mean size is within the margin. Agreement between methods doesn't show that they're right.", "quantities": [{"quantity": "the monoclinic (P2₁/c) phase's energy over the polar phase's, in meV per formula unit", "methods_and_checks": ["DFT, from structures that the learned potential PET-MAD proposed. Each semilocal functional has its own relaxations, and any other method is a single point on those of r²SCAN+rVV10. The nearest checks against measurements follow, for r²SCAN+rVV10. The tetragonal phase's energy over the monoclinic's at 0 K, against the heats of that change in hot HfO2 and ZrO2: 28% too high on 2 values (mark 30%); the change is 98% off. This missed our marks. Whether the dopants with which one lab found a high remanent polarisation (Y, La, Sr, Ba, Nd, Sm and Er) favour polar over monoclinic HfO2, at 6.25%, more than those with a low one (Al, Ga, In, Mg, Co and Ni): 42 of 42 pairs go the right way. This met our marks. The order within either group wasn't tested. Which way HfO2's phases move with more Y, Sr, Ba, Mg or Ce, against experiment: 5 of 6 go the right way. This met our marks. The wrong one is Mg's."], "members": [{"member": "n = 0 (Hf32O64)", "r²SCAN+rVV10": -44.2, "r²SCAN": -61.7, "PBEsol": -60.8, "LDA": -49.6, "HSE06": -69.3, "RPA@r²SCAN": -45.1}, {"member": "n = 1 (Hf30MgMoO64)", "r²SCAN+rVV10": -42.5, "r²SCAN": -59.0, "PBEsol": -58.2, "LDA": -47.7, "HSE06": -66.2}, {"member": "n = 2 (Hf28Mg2Mo2O64)", "r²SCAN+rVV10": -36.8, "r²SCAN": -52.5, "PBEsol": -52.5, "LDA": -42.4, "HSE06": -59.3}], "agreement": {"margin": 2.0, "all methods": {"on_each_member's_sign": {"agree": 3, "disagree": 0}, "on_each_pair's_order": {"agree": 2, "disagree": 0, "too_close_to_tell": 1}}, "r²SCAN against r²SCAN+rVV10": {"on_each_member's_sign": {"agree": 3, "disagree": 0}, "on_each_pair's_order": {"agree": 2, "disagree": 0, "too_close_to_tell": 1}, "mean_difference": -16.6, "mean_absolute_difference_as_percent_of_the_mean_size": 40.2, "mean_absolute_difference_in_changes_between_members_as_percent_of_their_mean_size": 24.3}, "PBEsol against r²SCAN+rVV10": {"on_each_member's_sign": {"agree": 3, "disagree": 0}, "on_each_pair's_order": {"agree": 2, "disagree": 0, "too_close_to_tell": 1}, "mean_difference": -16.0, "mean_absolute_difference_as_percent_of_the_mean_size": 38.9, "mean_absolute_difference_in_changes_between_members_as_percent_of_their_mean_size": 12.2}, "LDA against r²SCAN+rVV10": {"on_each_member's_sign": {"agree": 3, "disagree": 0}, "on_each_pair's_order": {"agree": 2, "disagree": 0, "too_close_to_tell": 1}, "mean_difference": -5.4, "mean_absolute_difference_as_percent_of_the_mean_size": 13.1, "mean_absolute_difference_in_changes_between_members_as_percent_of_their_mean_size": 5.4}, "HSE06 against r²SCAN+rVV10": {"on_each_member's_sign": {"agree": 3, "disagree": 0}, "on_each_pair's_order": {"agree": 2, "disagree": 0, "too_close_to_tell": 1}, "mean_difference": -23.8, "mean_absolute_difference_as_percent_of_the_mean_size": 57.7, "mean_absolute_difference_in_changes_between_members_as_percent_of_their_mean_size": 35.1}}}, {"quantity": "the tetragonal (P4₂/nmc) phase's energy over the polar phase's, in meV per formula unit", "methods_and_checks": ["DFT, from structures that the learned potential PET-MAD proposed. Each semilocal functional has its own relaxations, and any other method is a single point on those of r²SCAN+rVV10. The nearest checks against measurements follow, for r²SCAN+rVV10. The tetragonal phase's energy over the monoclinic's at 0 K, against the heats of that change in hot HfO2 and ZrO2: 28% too high on 2 values (mark 30%); the change is 98% off. This missed our marks. Whether the dopants with which one lab found a high remanent polarisation (Y, La, Sr, Ba, Nd, Sm and Er) favour polar over monoclinic HfO2, at 6.25%, more than those with a low one (Al, Ga, In, Mg, Co and Ni): 42 of 42 pairs go the right way. This met our marks. The order within either group wasn't tested. Which way HfO2's phases move with more Y, Sr, Ba, Mg or Ce, against experiment: 5 of 6 go the right way. This met our marks. The wrong one is Mg's."], "members": [{"member": "n = 0 (Hf32O64)", "r²SCAN+rVV10": 81.3, "r²SCAN": 82.7, "PBEsol": 75.3, "LDA": 68.3, "HSE06": 77.2, "RPA@r²SCAN": 74.4}, {"member": "n = 1 (Hf30MgMoO64)", "r²SCAN+rVV10": 52.7, "r²SCAN": 51.7, "PBEsol": 49.5, "LDA": 47.8, "HSE06": 43.2}, {"member": "n = 2 (Hf28Mg2Mo2O64)", "note": "Its own record lists a doubt. The cell that is listed as tetragonal is so only on average. It has distorted with the cell's own period, and only 43% of the Hf and Zr that could have eight bonds keep them. An undistorted tetragonal phase would lie higher.", "r²SCAN+rVV10": 27.7, "r²SCAN": 25.2, "PBEsol": 24.5, "LDA": 26.7, "HSE06": 15.3}], "agreement": {"margin": 2.0, "all methods": {"on_each_member's_sign": {"agree": 3, "disagree": 0}, "on_each_pair's_order": {"agree": 3, "disagree": 0}}, "r²SCAN against r²SCAN+rVV10": {"on_each_member's_sign": {"agree": 3, "disagree": 0}, "on_each_pair's_order": {"agree": 3, "disagree": 0}, "mean_difference": -0.7, "mean_absolute_difference_as_percent_of_the_mean_size": 3.0, "mean_absolute_difference_in_changes_between_members_as_percent_of_their_mean_size": 7.3}, "PBEsol against r²SCAN+rVV10": {"on_each_member's_sign": {"agree": 3, "disagree": 0}, "on_each_pair's_order": {"agree": 3, "disagree": 0}, "mean_difference": -4.13, "mean_absolute_difference_as_percent_of_the_mean_size": 7.7, "mean_absolute_difference_in_changes_between_members_as_percent_of_their_mean_size": 5.2}, "LDA against r²SCAN+rVV10": {"on_each_member's_sign": {"agree": 3, "disagree": 0}, "on_each_pair's_order": {"agree": 3, "disagree": 0}, "mean_difference": -6.3, "mean_absolute_difference_as_percent_of_the_mean_size": 11.7, "mean_absolute_difference_in_changes_between_members_as_percent_of_their_mean_size": 22.4}, "HSE06 against r²SCAN+rVV10": {"on_each_member's_sign": {"agree": 3, "disagree": 0}, "on_each_pair's_order": {"agree": 3, "disagree": 0}, "mean_difference": -8.67, "mean_absolute_difference_as_percent_of_the_mean_size": 16.1, "mean_absolute_difference_in_changes_between_members_as_percent_of_their_mean_size": 15.5}}}, {"quantity": "the polar phase's gap, in eV", "methods_and_checks": ["DFT, from structures that the learned potential PET-MAD proposed. Each semilocal functional has its own relaxations, and any other method is a single point on those of r²SCAN+rVV10. The gap counts a defect's level. The nearest checks against measurements follow. The HSE06 gap, against a film of Hf0.5Zr0.5O2: 6% too high on 1 value (mark 10%). This met our marks."], "members": [{"member": "n = 0 (Hf32O64)", "r²SCAN+rVV10": 4.98, "r²SCAN": 4.98, "PBEsol": 4.38, "LDA": 4.37, "HSE06": 6.14, "G₀W₀@r²SCAN": 6.47}, {"member": "n = 1 (Hf30MgMoO64)", "r²SCAN+rVV10": 1.97, "r²SCAN": 2.01, "PBEsol": 1.73, "LDA": 1.71, "HSE06": 2.95}, {"member": "n = 2 (Hf28Mg2Mo2O64)", "r²SCAN+rVV10": 2.13, "r²SCAN": 2.16, "PBEsol": 1.87, "LDA": 1.85, "HSE06": 3.12}], "agreement": {"margin": 0.03, "all methods": {"on_each_member's_sign": {"agree": 3, "disagree": 0}, "on_each_pair's_order": {"agree": 3, "disagree": 0}}, "r²SCAN against r²SCAN+rVV10": {"on_each_member's_sign": {"agree": 3, "disagree": 0}, "on_each_pair's_order": {"agree": 3, "disagree": 0}, "mean_difference": 0.0233, "mean_absolute_difference_as_percent_of_the_mean_size": 0.8, "mean_absolute_difference_in_changes_between_members_as_percent_of_their_mean_size": 1.3}, "PBEsol against r²SCAN+rVV10": {"on_each_member's_sign": {"agree": 3, "disagree": 0}, "on_each_pair's_order": {"agree": 3, "disagree": 0}, "mean_difference": -0.367, "mean_absolute_difference_as_percent_of_the_mean_size": 12.1, "mean_absolute_difference_in_changes_between_members_as_percent_of_their_mean_size": 12.0}, "LDA against r²SCAN+rVV10": {"on_each_member's_sign": {"agree": 3, "disagree": 0}, "on_each_pair's_order": {"agree": 3, "disagree": 0}, "mean_difference": -0.383, "mean_absolute_difference_as_percent_of_the_mean_size": 12.7, "mean_absolute_difference_in_changes_between_members_as_percent_of_their_mean_size": 11.6}, "HSE06 against r²SCAN+rVV10": {"on_each_member's_sign": {"agree": 3, "disagree": 0}, "on_each_pair's_order": {"agree": 3, "disagree": 0}, "mean_difference": 1.04, "mean_absolute_difference_as_percent_of_the_mean_size": 34.5, "mean_absolute_difference_in_changes_between_members_as_percent_of_their_mean_size": 6.0}}}, {"quantity": "the barrier to uniform reversal by the tetragonal structure, in meV per formula unit", "methods_and_checks": ["DFT, from structures that the learned potential PET-MAD proposed. Each semilocal functional has its own relaxations, and any other method is a single point on those of r²SCAN+rVV10. A barrier is its top over the starting state, so it leaves out the larger climb from any lower structure on the way. Barriers have no measured values. The nearest checks against measurements follow, for r²SCAN+rVV10. The steepest slope of a uniform reversal's energy against its polarisation, on the route where it's least, against the coercive fields along c of (111) HfO2 films with Ce, Y or Zr: 7.7 times as large on 5 values (mark 50%). This missed our marks. Films switch by nuclei and moving walls."], "members": [{"member": "n = 0 (Hf32O64)", "r²SCAN+rVV10": 85.6, "r²SCAN": 84.6, "PBEsol": 79.8, "LDA": 78.9, "HSE06": 80.2, "RPA@r²SCAN": 83.9}, {"member": "n = 1 (Hf30MgMoO64)", "r²SCAN+rVV10": 64.0, "r²SCAN": 59.8, "PBEsol": 60.4, "LDA": 61.7, "HSE06": 53.4}, {"member": "n = 2 (Hf28Mg2Mo2O64)", "r²SCAN+rVV10": 53.4, "r²SCAN": 46.7, "PBEsol": 50.6, "LDA": 58.2, "HSE06": 39.4}], "agreement": {"margin": 2.0, "all methods": {"on_each_member's_sign": {"agree": 3, "disagree": 0}, "on_each_pair's_order": {"agree": 3, "disagree": 0}}, "r²SCAN against r²SCAN+rVV10": {"on_each_member's_sign": {"agree": 3, "disagree": 0}, "on_each_pair's_order": {"agree": 3, "disagree": 0}, "mean_difference": -3.97, "mean_absolute_difference_as_percent_of_the_mean_size": 5.9, "mean_absolute_difference_in_changes_between_members_as_percent_of_their_mean_size": 17.7}, "PBEsol against r²SCAN+rVV10": {"on_each_member's_sign": {"agree": 3, "disagree": 0}, "on_each_pair's_order": {"agree": 3, "disagree": 0}, "mean_difference": -4.07, "mean_absolute_difference_as_percent_of_the_mean_size": 6.0, "mean_absolute_difference_in_changes_between_members_as_percent_of_their_mean_size": 9.3}, "LDA against r²SCAN+rVV10": {"on_each_member's_sign": {"agree": 3, "disagree": 0}, "on_each_pair's_order": {"agree": 3, "disagree": 0}, "mean_difference": -1.4, "mean_absolute_difference_as_percent_of_the_mean_size": 6.8, "mean_absolute_difference_in_changes_between_members_as_percent_of_their_mean_size": 35.7}, "HSE06 against r²SCAN+rVV10": {"on_each_member's_sign": {"agree": 3, "disagree": 0}, "on_each_pair's_order": {"agree": 3, "disagree": 0}, "mean_difference": -10.0, "mean_absolute_difference_as_percent_of_the_mean_size": 14.8, "mean_absolute_difference_in_changes_between_members_as_percent_of_their_mean_size": 26.7}}}, {"quantity": "the barrier to uniform reversal across the cation planes, in meV per formula unit", "methods_and_checks": ["DFT, from structures that the learned potential PET-MAD proposed. Each semilocal functional has its own relaxations, and any other method is a single point on those of r²SCAN+rVV10. A barrier is its top over the starting state, so it leaves out the larger climb from any lower structure on the way. Barriers have no measured values. The nearest checks against measurements follow, for r²SCAN+rVV10. The steepest slope of a uniform reversal's energy against its polarisation, on the route where it's least, against the coercive fields along c of (111) HfO2 films with Ce, Y or Zr: 7.7 times as large on 5 values (mark 50%). This missed our marks. Films switch by nuclei and moving walls."], "members": [{"member": "n = 0 (Hf32O64)", "r²SCAN+rVV10": 167.7, "r²SCAN": 182.0, "PBEsol": 170.5, "LDA": 166.2, "HSE06": 200.1, "RPA@r²SCAN": 180.2}, {"member": "n = 1 (Hf30MgMoO64)", "r²SCAN+rVV10": 160.0, "r²SCAN": 173.3, "PBEsol": 161.1, "LDA": 156.8, "HSE06": 189.1}, {"member": "n = 2 (Hf28Mg2Mo2O64)", "r²SCAN+rVV10": 143.6, "r²SCAN": 156.2, "PBEsol": 145.3, "LDA": 142.5, "HSE06": 170.1}], "agreement": {"margin": 2.0, "all methods": {"on_each_member's_sign": {"agree": 3, "disagree": 0}, "on_each_pair's_order": {"agree": 3, "disagree": 0}}, "r²SCAN against r²SCAN+rVV10": {"on_each_member's_sign": {"agree": 3, "disagree": 0}, "on_each_pair's_order": {"agree": 3, "disagree": 0}, "mean_difference": 13.4, "mean_absolute_difference_as_percent_of_the_mean_size": 8.5, "mean_absolute_difference_in_changes_between_members_as_percent_of_their_mean_size": 7.1}, "PBEsol against r²SCAN+rVV10": {"on_each_member's_sign": {"agree": 3, "disagree": 0}, "on_each_pair's_order": {"agree": 3, "disagree": 0}, "mean_difference": 1.87, "mean_absolute_difference_as_percent_of_the_mean_size": 1.2, "mean_absolute_difference_in_changes_between_members_as_percent_of_their_mean_size": 7.1}, "LDA against r²SCAN+rVV10": {"on_each_member's_sign": {"agree": 3, "disagree": 0}, "on_each_pair's_order": {"agree": 3, "disagree": 0}, "mean_difference": -1.93, "mean_absolute_difference_as_percent_of_the_mean_size": 1.2, "mean_absolute_difference_in_changes_between_members_as_percent_of_their_mean_size": 8.7}, "HSE06 against r²SCAN+rVV10": {"on_each_member's_sign": {"agree": 3, "disagree": 0}, "on_each_pair's_order": {"agree": 3, "disagree": 0}, "mean_difference": 29.3, "mean_absolute_difference_as_percent_of_the_mean_size": 18.7, "mean_absolute_difference_in_changes_between_members_as_percent_of_their_mean_size": 24.5}}}, {"quantity": "the barrier on the lowest free path found, in meV per formula unit", "methods_and_checks": ["DFT, from structures that the learned potential PET-MAD proposed. Each semilocal functional has its own relaxations, and any other method is a single point on those of r²SCAN+rVV10. A barrier is its top over the starting state, so it leaves out the larger climb from any lower structure on the way. On a free path the rows of atoms needn't reverse in step, so its barrier depends on the cell's size. The main method is r²SCAN+rVV10. The other methods have only the saddle that is highest in the main one. Barriers have no measured values. The nearest checks against measurements follow, for r²SCAN+rVV10. The steepest slope of a uniform reversal's energy against its polarisation, on the route where it's least, against the coercive fields along c of (111) HfO2 films with Ce, Y or Zr: 7.7 times as large on 5 values (mark 50%). This missed our marks. Films switch by nuclei and moving walls."], "members": [{"member": "n = 0 (Hf32O64)", "r²SCAN+rVV10": 60.9, "r²SCAN": 65.4, "PBEsol": 60.0, "LDA": 59.7}, {"member": "n = 1 (Hf30MgMoO64)", "r²SCAN+rVV10": 55.2, "PBEsol": 51.4, "LDA": 53.0}, {"member": "n = 2 (Hf28Mg2Mo2O64)", "note": "Its own record lists a doubt. On the free path HSE06 has only a point at the r²SCAN+rVV10 top, and is much lower there. Its own top may lie elsewhere on that path and be higher. The free path's top lies at 0.69 eV a cell in PET-MAD and 1.35 in r²SCAN+rVV10, where an atom has moved 0.19 Å from the path. So the search is a poor guide here, and it wasn't tested that this saddle still joins the two states.", "r²SCAN+rVV10": 42.1, "r²SCAN": 35.1, "PBEsol": 38.8, "LDA": 44.0, "HSE06": 26.7}]}, {"quantity": "the polarisation that reverses by the tetragonal structure, in μC/cm²", "methods_and_checks": ["DFT, from structures that the learned potential PET-MAD proposed. Each semilocal functional has its own relaxations, and any other method is a single point on those of r²SCAN+rVV10. The nearest checks against measurements follow, for r²SCAN+rVV10. The polarisation by the tetragonal route, against spontaneous ones inferred from Y-doped HfO2 films: 12% off on 3 values (mark 20%). This met our marks. That polarisation, against √3 times the remanent one of (111) HfO2 films with Ce, Y or Zr: 2.1 times as large on 5 values (mark 20%); the changes are 46% off; 2 of 2 go the right way. This missed our marks. A remanent value counts only the part of a film that is polar and switches."], "members": [{"member": "n = 0 (Hf32O64)", "r²SCAN+rVV10": 53.9, "PBEsol": 54.4, "LDA": 56.9}, {"member": "n = 1 (Hf30MgMoO64)", "r²SCAN+rVV10": 53.5, "r²SCAN": 51.0, "PBEsol": 53.7, "LDA": 56.6}, {"member": "n = 2 (Hf28Mg2Mo2O64)", "r²SCAN+rVV10": 54.0, "r²SCAN": 51.1, "PBEsol": 54.1, "LDA": 57.1}]}, {"quantity": "the polarisation that reverses across the cation planes, in μC/cm²", "methods_and_checks": ["DFT, from structures that the learned potential PET-MAD proposed. Each semilocal functional has its own relaxations, and any other method is a single point on those of r²SCAN+rVV10. The nearest checks against measurements follow, for r²SCAN+rVV10. The polarisation by the tetragonal route, against spontaneous ones inferred from Y-doped HfO2 films: 12% off on 3 values (mark 20%). This met our marks. That polarisation, against √3 times the remanent one of (111) HfO2 films with Ce, Y or Zr: 2.1 times as large on 5 values (mark 20%); the changes are 46% off; 2 of 2 go the right way. This missed our marks. A remanent value counts only the part of a film that is polar and switches."], "members": [{"member": "n = 0 (Hf32O64)", "r²SCAN+rVV10": 68.2, "r²SCAN": 69.3, "PBEsol": 67.7, "LDA": 67.4}, {"member": "n = 1 (Hf30MgMoO64)", "r²SCAN+rVV10": 69.0, "r²SCAN": 70.8, "PBEsol": 68.8, "LDA": 68.1}, {"member": "n = 2 (Hf28Mg2Mo2O64)", "r²SCAN+rVV10": 69.0, "r²SCAN": 71.1, "PBEsol": 68.9, "LDA": 68.1}], "agreement": {"margin": 0.3, "all methods": {"on_each_member's_sign": {"agree": 3, "disagree": 0}, "on_each_pair's_order": {"agree": 2, "disagree": 0, "too_close_to_tell": 1}}, "r²SCAN against r²SCAN+rVV10": {"on_each_member's_sign": {"agree": 3, "disagree": 0}, "on_each_pair's_order": {"agree": 2, "disagree": 0, "too_close_to_tell": 1}, "mean_difference": 1.67, "mean_absolute_difference_as_percent_of_the_mean_size": 2.4, "mean_absolute_difference_in_changes_between_members_as_percent_of_their_mean_size": 125.0}, "PBEsol against r²SCAN+rVV10": {"on_each_member's_sign": {"agree": 3, "disagree": 0}, "on_each_pair's_order": {"agree": 2, "disagree": 0, "too_close_to_tell": 1}, "mean_difference": -0.267, "mean_absolute_difference_as_percent_of_the_mean_size": 0.4, "mean_absolute_difference_in_changes_between_members_as_percent_of_their_mean_size": 50.0}, "LDA against r²SCAN+rVV10": {"on_each_member's_sign": {"agree": 3, "disagree": 0}, "on_each_pair's_order": {"agree": 2, "disagree": 0, "too_close_to_tell": 1}, "mean_difference": -0.867, "mean_absolute_difference_as_percent_of_the_mean_size": 1.3, "mean_absolute_difference_in_changes_between_members_as_percent_of_their_mean_size": 12.5}}}]}